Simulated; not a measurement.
{"formula": "C14H12N2O6Zn", "space_group": "C2/c", "property": "band gap", "method": {"name": "HSE06, without phonons or spin–orbit coupling, but for the values that name the coupling", "program": "dft", "known_error": "In our tests on 150 semiconductors to which it gave 1 to 4 eV, HSE06 missed the measured gap by 0.3 eV on average, and was up to about 1 eV too narrow in ionic ones."}, "notes": ["HSE06's band edges were sought on its k-mesh, at points where the ground state's bands lie at or near their edges, and where its own levels pointed to a narrower gap. So a place that symmetry doesn't fix is usually taken from those bands, and is only rough.", "Coordinates of k are in the reciprocal axes of the conventional cell."], "values": {"band_gap_eV": 3.13, "gap_type": "indirect, but nearly direct", "valence_top_at": "near k = (0.4, 0.4, −0.4)", "conduction_bottom_at": "zone-boundary point k = (0.5, 0.5, 0)", "least_direct_gap_eV": 3.14, "least_direct_gap_at": "zone-boundary point k = (0.5, 0.5, −0.5)", "band_gap_with_spin_orbit_eV": 3.13}, "structure": {"cell": {"a": 21.91, "b": 4.849, "c": 12.077, "beta": 91.23}, "sites": [["N", "8f", 0.2503, 0.1966, 0.4526], ["H", "8f", 0.0374, 0.2604, 0.4328], ["H", "8f", 0.0511, 0.1012, 0.3182], ["H", "8f", 0.0839, 0.1591, 0.944], ["H", "8f", 0.1606, 0.0803, 0.2722], ["H", "8f", 0.161, 0.5091, 0.8993], ["H", "8f", 0.2366, 0.4393, 0.2291], ["Zn", "4e", 0, 0.5481, 0.25], ["C", "8f", 0.0722, 0.1223, 0.6373], ["C", "8f", 0.118, 0.0917, 0.11], ["C", "8f", 0.1185, 0.2142, 0.0051], ["C", "8f", 0.1607, 0.1741, 0.1908], ["C", "8f", 0.1612, 0.4134, 0.9802], ["C", "8f", 0.2034, 0.3742, 0.1667], ["C", "8f", 0.2041, 0.4949, 0.0616], ["O", "8f", 0.0372, 0.2751, 0.3506], ["O", "8f", 0.0384, 0.2353, 0.5665], ["O", "8f", 0.0682, 0.186, 0.7407]], "relaxed_in": "r²SCAN+rVV10", "starting_structure": "a measured one from the Crystallography Open Database"}, "ground_state": {"method": "r²SCAN+rVV10", "program": "dft", "energy_above_hull_meV_per_atom": 207, "band_gap_eV": 2.0, "magnetic_order": "none"}, "notes_on_the_results": {"notes": ["At their nearest, the two edges' k-points lie 0.25 Å⁻¹ apart.", "Spin–orbit coupling doesn't change the gap in r²SCAN on this structure, and so is taken not to change HSE06's."]}, "run_times": {"this_property": ["HSE06 single point with band energies (70 atoms, 25 k-points, bands at 5 k-points): 37 s on 32 vCPUs (AMD EPYC).", "r²SCAN single point, 2 runs (70 atoms): 9 s (25 k-points) and 16 s (81 k-points) on 16 vCPUs (AMD EPYC).", "r²SCAN single point with band energies, 2 runs (70 atoms, 25 k-points): 14 s (bands at 20 k-points) and 18 s (bands at 30 k-points) on 16 vCPUs (AMD EPYC).", "r²SCAN+SOC single point with band energies (70 atoms, 25 k-points, with a search for the band edges over many further k-points): 27 s on 16 vCPUs (AMD EPYC).", "Together these used 42 vCPU-minutes.", "Of these, the runs added for a study of the band edges with spin–orbit coupling (methods run: r²SCAN, r²SCAN+SOC) used 22 vCPU-minutes.", "A calculation may also rest on runs that weren't added for it."]}}